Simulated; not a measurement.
{"formula": "Sc2Mg3Zn3", "space_group": "R3m", "property": "relaxed structure and formation energy", "method": {"name": "r²SCAN", "program": "dft", "known_error": "On alloys and other crystals with few anions or none in our tests, it missed measured formation enthalpies by 0.05 eV per atom and volumes by 1.5% on average. Its competing phases and elements may have used any of our builds. Put on one zero, their energies agreed within 0.13 meV per atom in nine of ten, but about one magnetic run in fifty ended in another state."}, "notes": ["A learned potential took the relaxation's first steps, and DFT finished it. No distortion of lower symmetry was looked for, except any that an order of spins or orbitals brings, so the crystal may be unstable against one.", "The hull is built from a list of measured and predicted phases of these elements, in the same method. Most of those were relaxed by a learned potential and then loosely by DFT, which in a few left the potential's cell as it was.", "In our tests the cohesive energies of 22 transition metals missed by 0.4 eV per atom on average, and a compound carries its elements' errors in proportion.", "The states at the Fermi level are averaged over about 0.1 eV.", "A label such as Sc1 counts that element's sites, in the structure's order.", "The formation energy is relative to hcp Sc (ferromagnetic in r²SCAN, unlike the real metal; the moments lower that metal by about 40 meV per Sc atom), hcp Mg and hcp Zn.", "Our list of phases has no other structure of this formula, so none was compared."], "values": {"formation_energy_eV_per_atom": -0.244, "energy_above_hull_meV_per_atom": 23, "cohesive_energy_eV_per_atom": 2.44, "band_gap_eV": 0.0, "states_at_fermi_level_per_eV_per_atom": 0.37, "unenhanced_sommerfeld_coefficient_mJ_per_K2_per_mol_of_atoms": 0.86, "density_g_per_cm3": 4.02, "volume_Å3_per_atom": 18.54, "magnetic_order": "none", "dimensions_of_bonding": 3, "is_polar": true, "nearest_neighbours_Å": {"Mg–Zn": 2.75, "Sc–Zn": 2.75, "Mg–Mg": 2.91}, "neighbours": {"Sc1": "5 Zn (1 at 2.75, 3 at 2.79 and 1 at 2.98 Å) and 6 Mg (3 at 2.97 and 3 at 3.26 Å)", "Sc2": "7 Zn (3 at 2.82, 1 at 2.86 and 3 at 2.99 Å) and 7 Mg (1 at 3.03, 3 at 3.20 and 3 at 3.38 Å)", "Mg1": "5 Zn (1 at 2.75, 3 at 2.83 and 1 at 2.85 Å), 3 Mg at 2.91 Å and 3 Sc at 3.38 Å", "Mg2": "4 Mg (3 at 2.91 and 1 at 2.99 Å), 4 Sc (3 at 2.97 and 1 at 3.03 Å) and 6 Zn (3 at 3.26 and 3 at 3.28 Å)", "Mg3": "7 Zn (3 at 2.88, 1 at 2.93 and 3 at 2.96 Å), 1 Mg at 2.99 Å and 6 Sc (3 at 3.20 and 3 at 3.26 Å)", "Zn1": "4 Sc (1 at 2.75 and 3 at 2.82 Å) and 4 Mg (1 at 2.75 and 3 at 2.88 Å)", "Zn2": "4 Sc (3 at 2.79 and 1 at 2.86 Å) and 7 Mg (1 at 2.85, 3 at 2.96 and 3 at 3.28 Å)", "Zn3": "7 Mg (3 at 2.83, 1 at 2.93 and 3 at 3.26 Å) and 4 Sc (1 at 2.98 and 3 at 2.99 Å)"}, "shortest_distances_of_other_pairs_Å": {"Zn–Zn": 3.37}, "lowest_mixture_of_other_formulas": [{"formula": "ScMgZn2", "space_group": "Fm-3m", "share_of_atoms": 0.5, "formation_energy_eV_per_atom": -0.33, "structure_is_from": "the Materials Project"}, {"formula": "ScZn", "space_group": "Pm-3m", "share_of_atoms": 0.25, "formation_energy_eV_per_atom": -0.407, "structure_is_from": "the Materials Project"}, {"formula": "Mg", "share_of_atoms": 0.25}], "energy_above_that_mixture_meV_per_atom": 23}, "structure": {"cell": {"a": 4.712, "c": 23.139}, "sites": [["Sc", "3a", 0, 0, 0], ["Sc", "3a", 0, 0, 0.4843], ["Mg", "3a", 0, 0, 0.2375], ["Mg", "3a", 0, 0, 0.6153], ["Mg", "3a", 0, 0, 0.7445], ["Zn", "3a", 0, 0, 0.1186], ["Zn", "3a", 0, 0, 0.3609], ["Zn", "3a", 0, 0, 0.8712]], "relaxed_in": "r²SCAN", "before_relaxation": {"source": "a calculated one from the Alexandria database", "space_group": "R3m", "cell": {"a": 4.742, "c": 23.281}, "sites": [["Sc", "3a", 0, 0, 0], ["Sc", "3a", 0, 0, 0.4866], ["Mg", "3a", 0, 0, 0.2388], ["Mg", "3a", 0, 0, 0.6167], ["Mg", "3a", 0, 0, 0.7459], ["Zn", "3a", 0, 0, 0.1194], ["Zn", "3a", 0, 0, 0.3628], ["Zn", "3a", 0, 0, 0.8726]]}}, "notes_on_the_results": {"notes": ["No lower state came from starting with parallel or opposed spins."]}, "run_times": {"relaxation_and_ground_state": ["The learned potential PET-MAD, first guess at the structure, which DFT may not use (8 atoms): 15 s on 4 vCPUs (AMD EPYC).", "r²SCAN single point, 9 runs: from 8 s (8 atoms, 256 k-points, light settings) to 27 s (16 atoms, 128 k-points, spin-polarised, light settings) on 4 vCPUs (AMD EPYC), summing to 2.5 min.", "r²SCAN single point, 2 runs (16 atoms, 128 k-points, spin-polarised, light settings): 13 to 15 s each on 16 vCPUs (AMD EPYC).", "r²SCAN relaxation (8 atoms, 256 k-points, 4 steps): 18 s on 4 vCPUs (AMD EPYC).", "r²SCAN single point with band energies (8 atoms, 338 k-points, bands at 154 k-points): 10 s on 16 vCPUs (AMD EPYC).", "Together these used 22 vCPU-minutes."]}}